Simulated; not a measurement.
{"reaction": "[Mg(H₂O)₆]²⁺ + C₆H₅O₇³⁻ ⇌ [Mg(C₆H₅O₇)(H₂O)₃]⁻ + 3 H₂O", "what": "Binding of C₆H₅O₇³⁻, to give Mg(II) with 1 × citrate, at a net charge of −1", "ligand": {"name": "citrate", "as_a_neutral_molecule": "C₆H₈O₇", "SMILES_without_its_movable_protons,_and_with_its_donors_numbered": "[O-:1]C(CC([O-:4])=[O:5])(CC([O-:6])=[O:7])C([O-:2])=[O:3]"}, "about": "An equilibrium in water at 25 °C and infinite dilution, of the sort that decides what wet etches, cleans and polishes dissolve and keep in solution. A complex here has one central atom, and is given in its lowest form found, with whatever number of bound waters that has. Ions and ligands are crossed to fill series, so many of these species would really precipitate, polymerise or react further, or form too slowly to be seen, and none of that is considered.", "series": ["Binding of C₆H₅O₇³⁻, to give M(II) with 1 × citrate, at a net charge of −1", "Binding of L, with a charge of −3, to give Mg(II) with 1 × L, at a net charge of −1", "Binding of C₆H₅O₇³⁻, to give Mg(II) with n × citrate, at a net charge of +2 − 3n"], "method": {"solvent": "There are two models of the water, both inside a continuum. The fuller one gives each solute 12 explicit outer waters, beyond any that are bound to its centre. The other has no outer waters. The continuum has no hydrogen bonds, and hydrates small or highly charged ions too weakly, so without outer waters a reaction that neutralises charge is often too favourable by many powers of ten.", "structures": "The learned potential OrbMol-v2, with a cheap continuum and corrections from DFT, searched the number of bound waters, the donors, the protons' places, the shape and the conformation. The lowest forms were then relaxed in B3LYP-D4 by PySCF, in C-PCM water with SMD's radii, with def2-SVP on H to F, def2-TZVP on heavier atoms (less the main groups' f functions), and diffuse functions on N, chalcogens and halogens. They were ranked by their free energy in ωB97M-V, the main method, less 8 kJ/mol for each bound water, which is our estimate of its gain from outer waters. The lowest was given outer waters, as were any close second and any likely form with one or two more bound waters, which may last only among outer ones. The lowest of those was then taken, by that method and the potential's vibrations, or by DFT's own where those were in doubt. It's used in every method. The model with no outer waters uses the form from which that cluster was begun, which needn't be its own lowest. Except under its clusters, a species is described below as it is with no outer waters.", "outer_waters": "The learned potential searched about 250 arrangements of the outer waters on that form, and B3LYP-D4 relaxed the whole of the likeliest cluster in which the solute keeps its protons and ligands. Its vibrations are from one-sided differences of DFT's forces, less the potential's estimate of their anharmonic error. A solute X has the chemical potential of X(H₂O)₁₂, less that of (H₂O)₁₂ at a twelfth of the liquid's concentration. One minimum so stands for the liquid's many arrangements. Bound waters may come off as it relaxes, which leaves more than 12 outer ones, and those further ones are subtracted at water's own chemical potential. The solute's conformation isn't searched again among the waters, so it may keep an inner hydrogen bond that they would really open. A free ligand, or an ion with only water's ligands, usually has the mean of two or three independent searches. Any CCSD(T) value with outer waters is ωB97M-V's, plus what CCSD(T) changes in the reaction without them, in which each proton is for this counted as H₃O⁺ less H₂O. There is none if a species has another form among the waters.", "free_energies": "All methods share the terms for nuclear motion: a rigid rotor with B3LYP-D4's unscaled harmonic vibrations, from differences of its forces, with Grimme's free-rotor entropy for modes under about 100 cm⁻¹. Small imaginary wavenumbers, which waters' nearly free turns often give, count as real. The terms include the spin's multiplicity and the symmetry number, which for a complex and its clusters is that of its donors on the nearest ideal polyhedron, halved if it's chiral and its ligand isn't. A linear complex has the whole molecule's, if that is larger. Other forms, conformers and orbital degeneracy aren't counted. Solutes are at 1 mol/L, and water is the pure liquid.", "energies": "Final energies are single points by PySCF, in the def2-TZVPD basis with density fitting, in SMD's continuum of water at 25 °C, with SMD18's radii for Br and I and at least 2 Å for each metal. Elements past Kr have def2's scalar-relativistic core potentials, and there is no other relativity, no spin–orbit coupling and no counterpoise correction. The second continuum is C-PCM, with 1.2 times the van der Waals radii (1.32 Å for H, and at least 2.4 Å for metals) and no surface tensions. The values in a vacuum are on the same structures. There most ions with two or more negative charges don't bind their last electrons, which only the basis holds in.", "water": "With outer waters, a water molecule's chemical potential is the step from (H₂O)₁₂ to (H₂O)₁₃, by the means of about 16 searches of each. Without them, it's that of one molecule in the continuum, at 55.34 mol/L.", "properties": "Charges, spins and Wiberg's bond orders are of ωB97M-V's orbitals in SMD, in intrinsic atomic orbitals that are built on the free atoms' Hartree–Fock orbitals. The frontier levels are that calculation's too, where the lowest empty one is often a diffuse state, and the dipole is about the centre of mass.", "tests": "Of 464 species that were searched again with twice the starts, 13 came out over 14 kJ/mol lower with outer waters, which is 2.5 powers of ten in a constant, and 13 as much higher. The largest fall was 25 kJ/mol. Of 925 searches of outer waters on ions that had several, 1 ended over 25 kJ/mol above their middle one, or the lower of two. Such a stray is left out, but wouldn't be noticed in a complex with a ligand, which nearly always has only one. In 189 reactions with no outer waters, ωB97M-V/def2-QZVPPD was 2.9 kJ/mol from the main method on average (4.2% of their free energies' mean size). In 189 reactions with no outer waters, ωB97M-V by Psi4 was 0.9 kJ/mol from the main method on average (1.3% of their free energies' mean size).", "runs": "The runs below include those on rival forms, whose warnings needn't apply to the forms that are used."}, "results": [{"model": "with 12 outer waters", "equation": "[Mg(H₂O)₆]²⁺ + C₆H₅O₇³⁻ ⇌ [Mg(C₆H₅O₇)(H₂O)₃]⁻ + 3 H₂O", "known_error": "Against 553 binding constants that were measured, or follow from measured constants, ωB97M-V's values with 12 outer waters were 2.5 powers of ten off on average (50% of their mean size), with a mean error of +1.8. The other methods' average misses were: PBE0-D3(BJ) 3.3, r²SCAN-D4 2.9, CCSD(T) 2.5 (on 131). Between like-charged cases that differ only in the ion or the ligand, the 2741 changes were off by 67% of their measured mean size, and 92% of the 1754 of a power of ten or more had the right sign. Within one oxidation state, the 2708 changes were off by 67% of their measured mean size, and 92% of the 1736 of a power of ten or more had the right sign. The check of ωB97M-V, whose marks were 2 powers of ten, 50% and 85%, was missed. For the 80 with a ligand that we class, like this one, as binding by three or more donors, the mean error was +6.2, with a standard deviation of 4.0. For the 16 with this case's charges, the mean error was +4.6, with a standard deviation of 1.6. For the 8 with this ion, the mean error was +4.2, with a standard deviation of 4.9. For the 14 with this ligand, the mean error was +4.2, with a standard deviation of 1.5.", "scatter": "Independent searches of one solute's outer waters scatter by about 6 kJ/mol, which here is a standard deviation of about 1.3 in the value.", "log₁₀ K of binding": {"ωB97M-V": 11.2, "PBE0-D3(BJ)": 13.7, "r²SCAN-D4": 12.9}, "agreement": "The 3 methods agree in sign, and span 2.5, or 22% of ωB97M-V's value. They share the structures and the model of the water, whose errors aren't in that spread."}, {"model": "with no outer waters", "equation": "[Mg(H₂O)₆]²⁺ + C₆H₅O₇³⁻ ⇌ [Mg(C₆H₅O₇)(H₂O)₃]⁻ + 3 H₂O", "known_error": "Against 553 binding constants that were measured, or follow from measured constants, ωB97M-V's values with no outer waters were 9.3 powers of ten off on average (185% of their mean size), with a mean error of +9.3. The other methods' average misses were: PBE0-D3(BJ) 10.0, r²SCAN-D4 10.1, LC-ωPBE-D3(BJ) 10.4, CCSD(T) 9.1 (on 188). Between like-charged cases that differ only in the ion or the ligand, the 2741 changes were off by 121% of their measured mean size, and 93% of the 1754 of a power of ten or more had the right sign. Within one oxidation state, the 2708 changes were off by 120% of their measured mean size, and 93% of the 1736 of a power of ten or more had the right sign. The check of ωB97M-V, whose marks were 2 powers of ten, 50% and 85%, was missed. For the 80 with a ligand that we class, like this one, as binding by three or more donors, the mean error was +16.8, with a standard deviation of 9.9. For the 16 with this case's charges, the mean error was +13.9, with a standard deviation of 3.7. For the 8 with this ion, the mean error was +10.5, with a standard deviation of 6.7. For the 14 with this ligand, the mean error was +14.1, with a standard deviation of 5.5.", "log₁₀ K of binding": {"ωB97M-V": 17.5, "PBE0-D3(BJ)": 18.3, "r²SCAN-D4": 17.5, "LC-ωPBE-D3(BJ)": 18.9}, "agreement": "The 4 methods agree in sign, and span 1.4, or 8% of ωB97M-V's value. They share the structures and the model of the water, whose errors aren't in that spread.", "in_another_continuum": {"ωB97M-V in C-PCM": 25.7}}], "free_energy's_parts_kJ_per_mol": {"ωB97M-V energy in a vacuum": -2008.7, "ωB97M-V SMD solvation": 1936.2, "B3LYP-D4 nuclear motion, with spin and symmetry": -27.6, "total with no outer waters": -100.1, "ωB97M-V change to the model with outer waters": 35.9, "total with 12 outer waters": -64.2}, "second_search": {"about": "The species were searched again, with twice the starts and other random numbers, and their outer waters once more. The record's other values are the first search's.", "equation": "[Mg(H₂O)₆]²⁺ + C₆H₅O₇³⁻ ⇌ [Mg(C₆H₅O₇)(H₂O)₃]⁻ + 3 H₂O", "ωB97M-V's log₁₀ K of binding": {"with 12 outer waters": 13.1, "with no outer waters": 18.3}, "ωB97M-V_free_energy_above_the_first_search's_form_with_no_outer_waters_kJ_per_mol": {"[Mg(H₂O)₆]²⁺": 1.6, "C₆H₅O₇³⁻": 0.8, "[Mg(C₆H₅O₇)(H₂O)₃]⁻": -2.2}}, "species": [{"species": "[Mg(H₂O)₆]²⁺", "spin": "singlet", "coordination_number": 6, "shape": "octahedral", "bonds_to_the_centre": [{"donor": "H₂O", "B3LYP-D4_lengths_Å": [2.085, 2.085, 2.086, 2.086, 2.086, 2.086], "ωB97M-V_bond_orders": [0.09, 0.09, 0.09, 0.09, 0.09, 0.09]}], "ωB97M-V_charges_e": {"Mg": 1.67, "H₂O, on average": 0.06}, "most_positive_proton": {"on": "O", "ωB97M-V_charge_e": 0.436, "B3LYP-D4_bond_length_Å": 0.97}, "ωB97M-V_levels_eV": {"highest filled": -12.231, "lowest empty": 0.372}, "ωB97M-V_dipole_D": 0.16, "ωB97M-V_SMD_solvation_energy_kJ_per_mol": -878.1, "B3LYP-D4_zero_point_energy_kJ_per_mol": 380.1, "B3LYP-D4_symmetric_stretch_of_the_bonds_to_the_centre_cm⁻¹": 332, "symmetry_number": 24, "searched": {"relaxations by the learned potential": 264, "constitutions ranked by DFT": 9, "forms that DFT began to relax": 6}, "other_forms": [{"form": "[Mg(H₂O)₅]²⁺", "spin": "singlet", "shape": "trigonal bipyramidal", "donors": {"H₂O": 5}, "free_energy_above_it_with_no_outer_waters_kJ_per_mol": {"ωB97M-V": 18.7, "PBE0-D3(BJ)": 16.6, "r²SCAN-D4": 20.1, "LC-ωPBE-D3(BJ)": 15.7}}], "its_clusters_with_outer_waters": [{"hydrogen_bonds_given_to_the_outer_waters": 10, "hydrogen_bonds_taken_from_them": 3, "ωB97M-V_charge_on_them_e": 0.54, "B3LYP-D4_bonds_to_the_centre_Å": {"H₂O": [2.044, 2.091, 2.097, 2.108, 2.116, 2.134]}, "ωB97M-V_chemical_potential_less_that_with_no_outer_waters_kJ_per_mol": -10.9}, {"hydrogen_bonds_given_to_the_outer_waters": 11, "hydrogen_bonds_taken_from_them": 4, "ωB97M-V_charge_on_them_e": 0.52, "B3LYP-D4_bonds_to_the_centre_Å": {"H₂O": [2.077, 2.101, 2.101, 2.102, 2.118, 2.119]}, "ωB97M-V_chemical_potential_less_that_with_no_outer_waters_kJ_per_mol": -5.4}, {"hydrogen_bonds_given_to_the_outer_waters": 11, "hydrogen_bonds_taken_from_them": 4, "ωB97M-V_charge_on_them_e": 0.55, "B3LYP-D4_bonds_to_the_centre_Å": {"H₂O": [2.08, 2.086, 2.103, 2.107, 2.119, 2.124]}, "ωB97M-V_chemical_potential_less_that_with_no_outer_waters_kJ_per_mol": -5.2}]}, {"species": "C₆H₅O₇³⁻", "spin": "singlet", "the_ligands'_movable_protons_are_on": {"alcohol O": 1}, "most_positive_proton": {"on": "O", "ωB97M-V_charge_e": 0.385, "B3LYP-D4_bond_length_Å": 0.98}, "ωB97M-V_most_negative_donor's_charge_e": -0.79, "ωB97M-V_levels_eV": {"highest filled": -9.117, "lowest empty": 1.081}, "ωB97M-V_dipole_D": 4.81, "ωB97M-V_SMD_solvation_energy_kJ_per_mol": -1658.4, "B3LYP-D4_zero_point_energy_kJ_per_mol": 300.8, "symmetry_number": 1, "searched": {"relaxations by the learned potential": 264, "constitutions ranked by DFT": 3, "forms that DFT began to relax": 4}, "its_clusters_with_outer_waters": [{"hydrogen_bonds_given_to_the_outer_waters": 0, "hydrogen_bonds_taken_from_them": 10, "ωB97M-V_charge_on_them_e": -0.82, "ωB97M-V_chemical_potential_less_that_with_no_outer_waters_kJ_per_mol": -39.9}, {"hydrogen_bonds_given_to_the_outer_waters": 0, "hydrogen_bonds_taken_from_them": 12, "ωB97M-V_charge_on_them_e": -0.9, "ωB97M-V_chemical_potential_less_that_with_no_outer_waters_kJ_per_mol": -43.4}, {"hydrogen_bonds_given_to_the_outer_waters": 0, "hydrogen_bonds_taken_from_them": 12, "ωB97M-V_charge_on_them_e": -0.86, "ωB97M-V_chemical_potential_less_that_with_no_outer_waters_kJ_per_mol": -43.7}]}, {"species": "[Mg(C₆H₅O₇)(H₂O)₃]⁻", "spin": "singlet", "coordination_number": 6, "shape": "octahedral", "opposite_each_other": ["H₂O and alcohol OH of C₆H₅O₇", "H₂O and carboxyl O (like atom 2) of C₆H₅O₇", "H₂O and carboxyl O (like atom 4) of C₆H₅O₇"], "bonds_to_the_centre": [{"donor": "carboxyl O (like atom 4) of C₆H₅O₇", "B3LYP-D4_lengths_Å": [2.034], "ωB97M-V_bond_orders": [0.11]}, {"donor": "carboxyl O (like atom 2) of C₆H₅O₇", "B3LYP-D4_lengths_Å": [2.055], "ωB97M-V_bond_orders": [0.1]}, {"donor": "alcohol OH of C₆H₅O₇", "B3LYP-D4_lengths_Å": [2.086], "ωB97M-V_bond_orders": [0.08]}, {"donor": "H₂O", "B3LYP-D4_lengths_Å": [2.081, 2.086, 2.11], "ωB97M-V_bond_orders": [0.09, 0.09, 0.09]}], "ωB97M-V_charges_e": {"Mg": 1.65, "C₆H₅O₇": -2.8, "H₂O, on average": 0.05}, "the_ligands'_movable_protons_are_on": {"alcohol O, bound to the centre": 1}, "most_positive_proton": {"on": "O", "ωB97M-V_charge_e": 0.435, "B3LYP-D4_bond_length_Å": 0.97}, "ωB97M-V_levels_eV": {"highest filled": -9.534, "lowest empty": 0.547}, "ωB97M-V_dipole_D": 26.08, "ωB97M-V_SMD_solvation_energy_kJ_per_mol": -507.9, "B3LYP-D4_zero_point_energy_kJ_per_mol": 501.3, "symmetry_number": 0.5, "searched": {"relaxations by the learned potential": 924, "constitutions ranked by DFT": 96, "forms that DFT began to relax": 15}, "other_forms": [{"form": "[Mg(C₆H₅O₇)(H₂O)₄]⁻", "spin": "singlet", "shape": "octahedral", "donors": {"alcohol OH of C₆H₅O₇": 1, "carboxyl O (like atom 2) of C₆H₅O₇": 1, "H₂O": 4}, "the_ligands'_movable_protons_are_on": {"alcohol O, bound to the centre": 1}, "free_energy_above_it_with_no_outer_waters_kJ_per_mol": {"ωB97M-V": 23.1, "PBE0-D3(BJ)": 20.9, "r²SCAN-D4": 18.5, "LC-ωPBE-D3(BJ)": 27.4}}, {"form": "[Mg(C₆H₅O₇)(H₂O)₂]⁻", "spin": "singlet", "shape": "square pyramidal", "donors": {"alcohol OH of C₆H₅O₇": 1, "carboxyl O (like atom 4) of C₆H₅O₇": 1, "carboxyl O (like atom 2) of C₆H₅O₇": 1, "H₂O": 2}, "the_ligands'_movable_protons_are_on": {"alcohol O, bound to the centre": 1}, "free_energy_above_it_with_no_outer_waters_kJ_per_mol": {"ωB97M-V": 17.5, "PBE0-D3(BJ)": 13.6, "r²SCAN-D4": 18.9, "LC-ωPBE-D3(BJ)": 13.7}}], "B3LYP-D4_harmonic_wavenumbers_cm⁻¹": "40 53 62 66 75 87 90 96 108 122 126 147 151 167 197 217 227 233 258 270 282 287 309 317 334 368 385 396 404 419 479 496 516 527 532 546 578 621 684 729 754 831 844 888 916 947 958 993 1070 1096 1170 1198 1276 1310 1317 1381 1396 1401 1422 1433 1481 1574 1577 1591 1591 1610 1630 2970 3051 3054 3119 3150 3760 3764 3765 3833 3838 3840", "B3LYP-D4_atoms_Å": "Mg 0.000 0.000 0.000; O -1.397 0.761 1.350; C -2.544 1.166 0.579; C -3.343 2.199 1.390; C -2.513 3.397 1.871; O -3.067 4.516 1.969; O -1.296 3.165 2.181; C -3.404 -0.075 0.302; C -2.744 -1.263 -0.408; O -1.475 -1.293 -0.537; O -3.500 -2.176 -0.808; C -2.055 1.778 -0.774; O -0.863 1.491 -1.120; O -2.848 2.472 -1.438; H -4.206 2.549 0.811; H -3.732 1.697 2.292; H -4.292 0.220 -0.277; H -3.774 -0.455 1.269; O 1.263 -0.521 -1.570; O 1.441 1.284 0.853; O 0.793 -1.490 1.225; H 1.117 2.152 1.142; H 1.426 0.121 -2.280; H 0.608 -2.418 1.010; H -1.110 1.616 1.804; H 2.118 -0.946 -1.399; H 1.722 -1.463 1.502; H 2.255 1.464 0.358", "its_clusters_with_outer_waters": [{"hydrogen_bonds_given_to_the_outer_waters": 6, "hydrogen_bonds_taken_from_them": 9, "ωB97M-V_charge_on_them_e": -0.15, "B3LYP-D4_bonds_to_the_centre_Å": {"carboxyl O (like atom 4) of C₆H₅O₇": [2.069], "carboxyl O (like atom 2) of C₆H₅O₇": [2.083], "alcohol OH of C₆H₅O₇": [2.119], "H₂O": [2.065, 2.07, 2.088]}, "ωB97M-V_chemical_potential_less_that_with_no_outer_waters_kJ_per_mol": -40.7}], "the_first_cluster's_B3LYP-D4_atoms_Å": "Mg 0.000 0.000 0.000; O -1.332 0.547 1.555; C -2.530 1.081 0.961; C -3.259 1.948 2.000; C -2.415 3.137 2.455; O -2.963 4.264 2.600; O -1.183 2.915 2.662; C -3.426 -0.086 0.530; C -2.844 -1.127 -0.426; O -1.597 -1.124 -0.686; O -3.636 -1.972 -0.905; C -2.120 1.926 -0.283; O -0.973 1.678 -0.761; O -2.916 2.772 -0.746; H -4.223 2.285 1.606; H -3.458 1.318 2.882; H -4.344 0.315 0.076; H -3.739 -0.631 1.435; O 1.026 -0.166 -1.784; O 1.520 1.085 0.933; O 0.716 -1.702 0.936; H 1.420 2.065 1.089; H 1.126 0.696 -2.247; H 1.128 -2.430 0.414; H -0.975 1.302 2.098; H 1.895 -0.629 -1.830; H 1.277 -1.538 1.725; H 2.428 0.940 0.561; O 0.621 2.390 -2.834; H -0.127 2.228 -2.213; H 1.041 3.179 -2.434; O 1.162 3.693 1.409; H 1.084 4.094 0.513; H 0.253 3.616 1.773; O 1.661 -3.571 -0.811; H 1.819 -4.501 -0.591; H 0.828 -3.542 -1.359; O 3.340 -1.631 -1.661; H 3.821 -1.859 -2.470; H 2.852 -2.446 -1.384; O -1.547 5.220 -1.153; H -2.028 4.366 -1.094; H -1.579 5.591 -0.239; O -1.490 6.239 1.431; H -1.979 5.555 1.954; H -0.568 6.156 1.719; O 3.981 0.520 -0.052; H 4.579 0.256 0.663; H 3.844 -0.296 -0.588; O -4.719 4.635 0.426; H -4.248 4.628 1.287; H -4.224 3.953 -0.070; O -0.610 -3.166 -2.192; H -1.258 -3.886 -2.180; H -1.028 -2.435 -1.664; O 1.965 -0.557 3.125; H 1.863 0.187 2.488; H 2.920 -0.640 3.263; O -6.310 -1.881 -0.366; H -5.339 -1.915 -0.558; H -6.676 -2.664 -0.804; O 1.093 4.656 -1.202; H 1.582 5.475 -1.371; H 0.129 4.904 -1.256"}], "run_times": ["a search by a learned potential (OrbMol-v2, with a cheap continuum), with single points by B3LYP-D4 in C-PCM water in PySCF, 2 runs (3 to 22 atoms): 18 to 225 s each on 8 vCPUs (AMD EPYC).", "relaxation of the likeliest forms by B3LYP-D4 in C-PCM water, in PySCF, 6 runs (16 to 22 atoms): 97 to 416 s each on 8 vCPUs (AMD EPYC, Intel Xeon).", "a search by a learned potential (OrbMol-v2, with a cheap continuum), with single points and forces by B3LYP-D4 in C-PCM water in PySCF (22 atoms): 144 s on 8 vCPUs (Intel Xeon).", "relaxation of the likeliest forms by B3LYP-D4 in C-PCM water, in PySCF (3 atoms): 17 s on 4 vCPUs (AMD EPYC).", "vibrations by B3LYP-D4 in C-PCM water, in PySCF (3 atoms): 5 s on 4 vCPUs (AMD EPYC).", "def2-TZVPD single points in PySCF, in four functionals in SMD water, and in ωB97M-V also in C-PCM and a vacuum, 16 runs (3 to 19 atoms): 11 to 808 s each on 4 vCPUs (AMD EPYC, Intel Xeon).", "vibrations by B3LYP-D4 in C-PCM water, in PySCF, 9 runs (16 to 28 atoms): 105 to 1,782 s each on 16 vCPUs (AMD EPYC, Intel Xeon).", "a search of outer waters by a learned potential (OrbMol-v2, with a cheap continuum), 11 runs (54 to 70 atoms): 646 to 2,680 s each on 32 vCPUs (AMD EPYC, Intel Xeon).", "relaxation with outer waters by B3LYP-D4 in C-PCM water, in PySCF, 8 runs (54 to 55 atoms): 471 to 922 s each on 16 vCPUs (AMD EPYC, Intel Xeon).", "vibrations with outer waters by B3LYP-D4 in C-PCM water, in PySCF, 24 runs (54 to 64 atoms): 1,605 to 7,472 s each on 32 vCPUs (AMD EPYC, Intel Xeon).", "def2-TZVPD single points in PySCF, in three functionals in SMD water, 4 runs (55 atoms): 853 to 1,024 s each on 16 vCPUs (AMD EPYC, Intel Xeon).", "a search by a learned potential (OrbMol-v2, with a cheap continuum), with single points by B3LYP-D4 in C-PCM water in PySCF, 5 runs (18 to 34 atoms): 146 to 1,519 s each on 16 vCPUs (AMD EPYC, Intel Xeon).", "def2-TZVPD single points in PySCF, in three functionals in SMD water, 6 runs (54 to 64 atoms): 712 to 1,629 s each on 32 vCPUs (AMD EPYC).", "relaxation of the likeliest forms by B3LYP-D4 in C-PCM water, in PySCF, 6 runs (31 to 34 atoms): 290 to 1,381 s each on 16 vCPUs (AMD EPYC, Intel Xeon).", "a search by a learned potential (OrbMol-v2, with a cheap continuum), with single points and forces by B3LYP-D4 in C-PCM water in PySCF, 5 runs (22 to 34 atoms): 203 to 2,168 s each on 16 vCPUs (AMD EPYC, Intel Xeon).", "def2-TZVPD single points in PySCF, in four functionals in SMD water, and in ωB97M-V also in C-PCM and a vacuum, 16 runs (25 to 34 atoms): 776 to 1,857 s each on 8 vCPUs (AMD EPYC, Intel Xeon).", "vibrations by B3LYP-D4 in C-PCM water, in PySCF, 4 runs (31 to 34 atoms): 888 to 1,195 s each on 32 vCPUs (AMD EPYC, Intel Xeon).", "relaxation with outer waters by B3LYP-D4 in C-PCM water, in PySCF, 3 runs (64 to 70 atoms): 1,062 to 1,514 s each on 32 vCPUs (AMD EPYC, Intel Xeon).", "def2-TZVPD single points in PySCF, in three functionals in SMD water (70 atoms): 1,331 s on 60 vCPUs (AMD EPYC)."]}